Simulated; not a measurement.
{"formula": "Y2Si2O7", "space_group": "P2_1/m", "property": "refractive index and optical absorption", "method": {"name": "r²SCAN by independent particles, moved to HSE06's gap, without excitons, local fields, phonons or spin–orbit coupling", "program": "dft", "known_error": "In our tests on 54 crystals with direct gaps over 1.2 eV, it missed the refractive index measured below the gap by 3% on average, while Abbe numbers were about a quarter too high, and absorption near the edge was often only half the measured."}, "notes": ["The onsets share the error of HSE06's gap. In our tests on 19 crystals other than halides to which it gave over 6 eV, HSE06 missed the measured gap, mostly an edge of absorption, by 0.65 eV on average, and was usually too narrow.", "The remaining notes are on the crystal's structure and ground state.", "A real form can lie above another if it is made at high pressure or temperature. DFT can also misrank two forms, as r²SCAN puts rutile above anatase, and hcp Co above bcc.", "The gap in r²SCAN is typically 20 to 30% too narrow, by our tests."], "caution": "The crystal's structure or ground state is in some doubt; see the notes after the results.", "structure": {"cell": {"a": 5.038, "b": 8.074, "c": 7.342, "beta": 108.82}, "sites": [["Y", "4f", 0.2296, 0.008, 0.2521], ["Si", "2e", 0.1532, 0.25, 0.5731], ["Si", "2e", 0.7131, 0.25, 0.1325], ["O", "2e", 0.428, 0.25, 0.1856], ["O", "2e", 0.9287, 0.25, 0.6871], ["O", "2e", 0.9897, 0.25, 0.3354], ["O", "4f", 0.2173, 0.5847, 0.9664], ["O", "4f", 0.3304, 0.0805, 0.5934]], "relaxed_in": "r²SCAN", "starting_structure": "a calculated one from the Materials Project"}, "values": {"refractive_index_at_long_wavelengths": 1.72, "electronic_permittivity": 2.96, "refractive_index_at_589_nm": 1.74, "birefringence_at_long_wavelengths": 0.009, "birefringence_at_589_nm": 0.009, "abbe_number": 63, "onset_of_direct_absorption_at_1_per_μm_eV": 7.65, "onset_above_band_gap_eV": 0.57, "onset_of_direct_absorption_at_10_per_μm_eV": 7.95, "direct_absorption_at_589_nm_per_μm": 0, "efficiency_of_an_ideal_solar_cell_0.5_μm_thick_by_direct_absorption_percent": 0.0}, "measured": ["Measured on Y2Si2O7 (phase not stated): refractive index 1.744 (at 589 nm, greatest principal value).", "Measured on Y2Si2O7 (phase not stated): refractive index 1.738 (at 589 nm, middle principal value)."], "ground_state": {"method": "r²SCAN", "program": "dft", "energy_above_hull_meV_per_atom": 6, "magnetic_order": "none"}, "notes_on_the_results": {"notes": ["Every transition is moved up by 1.08 eV, which makes the least direct gap 7.19 eV, as in HSE06. The band gap in HSE06 is 7.07 eV, and without phonons nothing is absorbed between the two.", "The transition across r²SCAN's least direct gap, at Γ, is weak: its Kane energy 2|p|²/m is 0.18 eV, as a mean over polarisations. That is summed over the 2 transitions within about 0.03 eV of the lowest. The first transition at that point whose mean Kane energy is 1 eV or more lies 0.54 eV higher.", "Direct absorption that is under 1 per μm, but can still matter in a thick piece, begins at the least direct gap of 7.19 eV.", "Some polarisation reaches 1 per μm at 7.59 eV, and at 7.73 eV all of them do, a spread of 0.14 eV.", "Up to 14 eV, the mean ε₂, smoothed, has peaks of 3.6 at 9.5 eV, 3.9 at 11.1 eV and 3.8 at 12.0 eV.", "The remaining notes are on the crystal's structure and ground state.", "The crystal lies 6 meV per atom above another structure of this formula, a measured one (COD 2013549) in space group C2/m."]}, "run_times": {"this_property": ["HSE06 single point with band energies (22 atoms, 24 k-points, bands at 1 k-point): 58 s on 16 vCPUs (AMD EPYC).", "r²SCAN single point with independent-particle optics, 2 runs (22 atoms, 60 k-points): 15 s (1 k-point for the optics, 64 empty bands) and 12 min (87 empty bands) on 4 vCPUs (AMD EPYC).", "Together these used 64 vCPU-minutes."]}}